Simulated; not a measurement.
{"formula": "BaO", "space_group": "Fm-3m", "property": "relaxed structure and ground state", "method": {"name": "PBE0", "program": "dft", "in_general": "The crystal is relaxed with density functional theory in a plane-wave PAW code, using PBE0, a hybrid functional with a quarter of exact exchange, with spin. DFT starts from a learned potential's guess (PET-MAD or PET-OMat) where that lies near the starting structure, and from the starting structure too where the guess goes far. A few collinear magnetic orders are tried wherever a moment survives, and the relaxation keeps the starting symmetry unless such an order lowers it. All this is at 0 K, for perfectly ordered crystals, without zero-point energy, spin–orbit coupling, a Hubbard U or long-range dispersion forces. Here r²SCAN relaxes each crystal first and searches its magnetic orders. PBE0 then relaxes it again on a coarser k-mesh, and its energy is corrected to the usual mesh by the change that r²SCAN shows between the two. In HSE06, where we tested it, that leaves an error of about 2 meV per atom in an insulator, and up to 20 in a metal. Where both functionals give a crystal no moments and a gap of over 0.15 eV, and r²SCAN shows that the coarser mesh displaces its structure, that is corrected in the same way."}, "values": {"volume_Å3_per_atom": 21.16, "density_g_per_cm3": 6.02, "formation_energy_eV_per_atom": -2.592, "band_gap_eV": 4.03, "least_direct_gap_eV": 4.03, "magnetic_order": "none"}, "structure": {"cell": {"a": 5.531}, "sites": [["Ba", "4a", 0, 0, 0], ["O", "4b", 0.5, 0.5, 0.5]], "relaxed_in": "PBE0", "starting_structure": "a measured one from the Crystallography Open Database", "before_relaxation": {"space_group": "Fm-3m", "cell": {"a": 5.523}, "sites": [["Ba", "4a", 0, 0, 0], ["O", "4b", 0.5, 0.5, 0.5]]}}, "measured": ["Measured at an unlisted temperature: a = 5.523 Å (Wyckoff, Crystal Structures, volume 1, 1963; COD 9008599). That cell is probably in the old kX units, and so may be 0.2% too short. The relaxed volume is 0.4% larger."], "notes_on_the_results": {"notes": ["Relaxed BaO: space group Fm-3m, 2 atoms in the primitive cell, 21.16 Å³ per atom, 6.02 g/cm³", "Neighbours: Ba has 6 O at 2.77 Å [BaO₆ octahedron]. O has 6 Ba at 2.77 Å. The shortest Ba–Ba distance is 3.91 Å.", "Formation energy: −2.592 eV per atom, from bcc Ba (space group Im-3m) and O₂ molecules.", "Magnetism: no moments.", "r²SCAN had relaxed the crystal to 21.30 Å³ per atom.", "Band gap (PBE0): 4.03 eV, direct, at X. On this structure r²SCAN's gap is 2.35 eV, and direct."]}, "run_times": {"this_calculation": ["The learned potential PET-MAD, first guess at the structure, which DFT may not use (2 atoms): 9 s on 4 vCPUs (AMD EPYC).", "r²SCAN single point, 4 runs (2 atoms): from 1 s (1,024 k-points) to 4 s (6×6×6 k-mesh, spin-polarised) on 4 vCPUs, summing to 9 s.", "r²SCAN relaxation (2 atoms, 6×6×6 k-mesh, 4 steps): 2 s on 4 vCPUs (Intel Xeon 6975P-C).", "PBE0 relaxation (2 atoms, 5×5×5 k-mesh, 4 steps): 9 s on 16 vCPUs (Intel Xeon).", "r²SCAN single point with band energies, 3 runs (2 atoms, 6×6×6 k-mesh): from 1 s (bands at 68 k-points) to 1 s (bands at 6 k-points) on 4 vCPUs (Intel Xeon), summing to 3 s.", "PBE0 single point (2 atoms, 6×6×6 k-mesh): 8 s on 16 vCPUs (Intel Xeon).", "Together these used 6.1 vCPU-minutes."]}}